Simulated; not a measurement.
{"material": "amorphous Zr₀.₆Si₀.₄O₁.₄₅N₀.₃₆ on 4H-SiC", "family": "amorphous insulators on GaN and silicon carbide", "design": {"channel": "4H-SiC", "host": "Zr", "guest": "Si", "share": 0.4, "nitrogen": 0.2}, "what": "one cell of amorphous Zr₀.₆Si₀.₄O₁.₄₅N₀.₃₆", "formula": "Zr23N14O55Si15", "method": "Quenched from the melt with the learned potential PET-MAD, which also gave the vibrations, and relaxed with its cell in r²SCAN (our DFT code). The gap with vibrations is from one snapshot, so its difference from the gap at rest is noisy. A gap is at Γ. It passes over one filled level for every 20 anions, and up to as many empty ones that are spread over fewer than ten atoms. The optical permittivity is from r²SCAN in VASP.", "check_against_measurements": {"summary": "Barriers for holes were compared with 18 photoemission values from three groups, mostly of simple oxides on GaN. A change of insulator within one group's values was 0.63 eV off, against 1.03 eV for predicting no change, but among the metal oxides alone it was hardly better than predicting no change. Barriers for electrons failed the same check (1.6 eV off, no better than no change), and oxynitrides, the interface's own dipole and the other properties are unchecked.", "properties": {"barrier for holes": {"bar": "missed, with an error in a change of 0.63 eV, where 0.5 was allowed and predicting no change gives 1.03", "least_change_taken_as_resolved": "0.65 eV"}}, "failed": {"barrier for electrons": "an error in a change of 1.63 eV, against a bar of 0.50 and 1.60 for predicting no change"}}, "known_limit": "Against 12 measured cases on GaN and SiC, ten of this method's conduction edges were within about 0.8 eV, as often high as low. MgO's was about 3 eV too low, and that of an oxide of Al and Ti 1.5 eV too high. So a change in the barrier for electrons between insulators was no better than predicting none.", "caveats": ["By our own rule, a cell is partly crystallised if its cations' strongest Bragg peak is over half a perfect crystal's. Glassy ones have 0.15 to 0.4 of it, and some lie between.", "The hybrid's gaps of these glasses can miss those of real films by about 2 eV either way. Silica's is 9.9 eV against a measured 8.9 (Afanas'ev and Stesmans, 2000), and MgO's barriers on GaN are 2.3 eV for holes and 0.1 for electrons, against a measured 1.2 and 2.8 (Supardan and colleagues, 2019)."], "quench_ps": 13.8, "partly_crystallised": false, "density_g_cm3": 4.054, "optical_permittivity_zz": 4.051, "gap_ev": {"r2scan": 3.295, "hse06": 4.193, "dielectric_dependent_pbe0": 4.923, "dielectric_dependent_pbe0_with_vibrations": 4.733}, "cations": {"Si": {"anions_around": 4.067, "median_bond_angstrom": 1.652}, "Zr": {"anions_around": 5.913, "median_bond_angstrom": 2.125}}, "largest_force_left_ev_angstrom": 0.015, "structure_from_learned_potential": {"lattice_angstrom": [[11.475, 0.0, 0.0], [0.0, 11.475, 0.0], [0.0, 0.0, 11.475]], "sites_fractional": [["Zr", 0.8156, 0.6738, 0.0518], ["Si", 0.112, 0.7451, 0.1309], ["Zr", 0.2281, 0.7172, 0.439], ["O", 0.3157, 0.8379, 0.7851], ["Si", 0.2199, 0.5819, 0.6755], ["O", 0.8842, 0.4531, 0.6332], ["Si", 0.3027, 0.5339, 0.113], ["Zr", 0.1092, 0.3052, 0.2304], ["O", 0.774, 0.8134, 0.1381], ["N", 0.0076, 0.4492, 0.2927], ["O", 0.6405, 0.3354, 0.6074], ["Zr", 0.7126, 0.7297, 0.5894], ["O", 0.8667, 0.2257, 0.215], ["O", 0.103, 0.1253, 0.1676], ["O", 0.9951, 0.691, 0.0614], ["O", 0.2931, 0.2739, 0.3448], ["O", 0.0952, 0.571, 0.6033], ["N", 0.6758, 0.5861, 0.4599], ["Si", 0.7235, 0.6673, 0.3431], ["Zr", 0.0055, 0.1096, 0.4902], ["Si", 0.7257, 0.8324, 0.864], ["Si", 0.4656, 0.9798, 0.6458], ["O", 0.6699, 0.0607, 0.224], ["O", 0.1776, 0.637, 0.802], ["Zr", 0.9586, 0.1651, 0.038], ["N", 0.3052, 0.6862, 0.6026], ["O", 0.821, 0.3501, 0.4048], ["Si", 0.0759, 0.2394, 0.7628], ["Zr", 0.5852, 0.5635, 0.857], ["O", 0.0549, 0.2584, 0.4023], ["O", 0.1014, 0.0045, 0.5737], ["Zr", 0.8545, 0.4066, 0.1994], ["N", 0.4277, 0.5402, 0.2002], ["N", 0.7917, 0.1377, 0.9991], ["O", 0.0713, 0.6895, 0.2685], ["O", 0.0753, 0.7763, 0.5026], ["Zr", 0.4669, 0.1253, 0.9232], ["O", 0.121, 0.8809, 0.1829], ["Zr", 0.9712, 0.3989, 0.4908], ["Zr", 0.0218, 0.7396, 0.8651], ["O", 0.7571, 0.1432, 0.7597], ["O", 0.3361, 0.987, 0.5919], ["O", 0.8392, 0.4918, 0.0503], ["N", 0.0057, 0.3366, 0.0794], ["Zr", 0.6534, 0.4155, 0.4441], ["Zr", 0.1968, 0.9761, 0.7087], ["O", 0.4614, 0.0261, 0.78], ["O", 0.235, 0.4254, 0.1765], ["N", 0.8857, 0.6932, 0.6413], ["O", 0.448, 0.0764, 0.3171], ["Zr", 0.2971, 0.3975, 0.8579], ["O", 0.1565, 0.7881, 0.9863], ["O", 0.4968, 0.8357, 0.6345], ["O", 0.6115, 0.6561, 0.2403], ["O", 0.9349, 0.9965, 0.1173], ["O", 0.5397, 0.8883, 0.2195], ["O", 0.4862, 0.0685, 0.0865], ["N", 0.9214, 0.5762, 0.8445], ["O", 0.9559, 0.5899, 0.4468], ["O", 0.3444, 0.2434, 0.9216], ["Si", 0.8436, 0.5654, 0.7159], ["O", 0.2297, 0.5492, 0.4052], ["O", 0.485, 0.4222, 0.8112], ["Si", 0.3945, 0.7574, 0.6956], ["Zr", 0.9421, 0.4126, 0.9178], ["Zr", 0.765, 0.1626, 0.3407], ["N", 0.8251, 0.1149, 0.4982], ["O", 0.6059, 0.5325, 0.0387], ["O", 0.5983, 0.2236, 0.8967], ["O", 0.6162, 0.2196, 0.4076], ["O", 0.1152, 0.3658, 0.8238], ["O", 0.4224, 0.7736, 0.0387], ["Si", 0.5265, 0.0269, 0.2145], ["Zr", 0.4459, 0.7492, 0.205], ["Zr", 0.3064, 0.7149, 0.9281], ["Zr", 0.6913, 0.164, 0.6063], ["O", 0.561, 0.0509, 0.5699], ["N", 0.4695, 0.3971, 0.4503], ["O", 0.6792, 0.7104, 0.9256], ["O", 0.0267, 0.2546, 0.6281], ["N", 0.6939, 0.5824, 0.719], ["N", 0.8335, 0.6099, 0.2531], ["O", 0.6521, 0.4262, 0.2439], ["O", 0.0012, 0.0167, 0.3396], ["O", 0.4512, 0.6701, 0.7955], ["Zr", 0.4329, 0.2016, 0.4368], ["Si", 0.0461, 0.9974, 0.2091], ["Si", 0.0009, 0.6724, 0.5567], ["Zr", 0.3412, 0.4425, 0.3404], ["N", 0.2933, 0.4552, 0.6823], ["O", 0.4059, 0.2296, 0.607], ["O", 0.8627, 0.8211, 0.9123], ["O", 0.7087, 0.8433, 0.7268], ["N", 0.3189, 0.5312, 0.9704], ["O", 0.0743, 0.8686, 0.7704], ["Si", 0.7393, 0.2113, 0.8833], ["Si", 0.9726, 0.595, 0.3033], ["O", 0.7904, 0.3442, 0.8723], ["O", 0.9811, 0.2073, 0.8652], ["Si", 0.5766, 0.5257, 0.1744], ["O", 0.6653, 0.9375, 0.937], ["Zr", 0.4549, 0.3881, 0.6377], ["Zr", 0.7538, 0.9755, 0.0816], ["O", 0.3378, 0.7882, 0.3327], ["O", 0.7433, 0.788, 0.4161], ["O", 0.1734, 0.138, 0.769], ["O", 0.2394, 0.6633, 0.1385]]}, "structure_after_r2scan": {"lattice_angstrom": [[11.555, 0.593, -0.047], [0.593, 11.051, -0.108], [-0.047, -0.108, 11.567]], "sites_fractional": [["Zr", 0.8095, 0.7036, 0.0822], ["Si", 0.0973, 0.7277, 0.1325], ["Zr", 0.2078, 0.7779, 0.4617], ["O", 0.3187, 0.8533, 0.8175], ["Si", 0.2251, 0.6067, 0.6775], ["O", 0.8939, 0.4392, 0.6236], ["Si", 0.3083, 0.5184, 0.1183], ["Zr", 0.1275, 0.2826, 0.2383], ["O", 0.799, 0.8677, 0.1359], ["N", 0.9968, 0.4205, 0.2869], ["O", 0.6676, 0.3449, 0.5859], ["Zr", 0.6918, 0.737, 0.5948], ["O", 0.8196, 0.1944, 0.1863], ["O", 0.1294, 0.1023, 0.1877], ["O", 0.9863, 0.6759, 0.0552], ["O", 0.2719, 0.2931, 0.3768], ["O", 0.0975, 0.6025, 0.6183], ["N", 0.669, 0.5792, 0.4598], ["Si", 0.7073, 0.6692, 0.3505], ["Zr", 0.0062, 0.0762, 0.4845], ["Si", 0.7236, 0.8433, 0.8724], ["Si", 0.471, 0.9791, 0.6524], ["O", 0.6589, 0.059, 0.2158], ["O", 0.1894, 0.6321, 0.8144], ["Zr", 0.0134, 0.1494, 0.9696], ["N", 0.2824, 0.7381, 0.6294], ["O", 0.8189, 0.32, 0.3812], ["Si", 0.0908, 0.2417, 0.7404], ["Zr", 0.6079, 0.5539, 0.8649], ["O", 0.0519, 0.2193, 0.3894], ["O", 0.1337, 0.9583, 0.5445], ["Zr", 0.8505, 0.3726, 0.1909], ["N", 0.4246, 0.5389, 0.2115], ["N", 0.8494, 0.1436, 0.9322], ["O", 0.0627, 0.653, 0.2529], ["O", 0.0304, 0.7783, 0.4708], ["Zr", 0.5125, 0.1103, 0.9265], ["O", 0.0991, 0.8604, 0.2007], ["Zr", 0.9597, 0.3689, 0.4757], ["Zr", 0.0161, 0.7303, 0.8647], ["O", 0.6708, 0.1791, 0.7754], ["O", 0.3357, 0.0077, 0.6197], ["O", 0.8242, 0.4992, 0.0672], ["N", 0.0033, 0.3058, 0.0727], ["Zr", 0.6511, 0.4066, 0.4204], ["Zr", 0.1915, 0.9474, 0.7115], ["O", 0.4907, 0.0137, 0.7848], ["O", 0.2412, 0.4171, 0.1858], ["N", 0.8691, 0.6886, 0.6235], ["O", 0.4439, 0.1133, 0.2999], ["Zr", 0.33, 0.3961, 0.8396], ["O", 0.1363, 0.7846, 0.9924], ["O", 0.494, 0.823, 0.6449], ["O", 0.6031, 0.6598, 0.2404], ["O", 0.9642, 0.0134, 0.0805], ["O", 0.5209, 0.8899, 0.2459], ["O", 0.4723, 0.052, 0.0797], ["N", 0.9261, 0.5693, 0.8301], ["O", 0.9735, 0.561, 0.4471], ["O", 0.3842, 0.2389, 0.9047], ["Si", 0.846, 0.5608, 0.702], ["O", 0.2411, 0.6006, 0.4269], ["O", 0.5119, 0.4178, 0.8095], ["Si", 0.3948, 0.7646, 0.721], ["Zr", 0.9139, 0.4247, 0.9297], ["Zr", 0.7712, 0.1277, 0.3408], ["N", 0.8318, 0.1026, 0.515], ["O", 0.5873, 0.5355, 0.0395], ["O", 0.6426, 0.206, 0.9958], ["O", 0.623, 0.195, 0.4182], ["O", 0.1862, 0.3317, 0.7659], ["O", 0.4016, 0.7842, 0.059], ["Si", 0.5217, 0.0285, 0.209], ["Zr", 0.4227, 0.7607, 0.2231], ["Zr", 0.3003, 0.7086, 0.9489], ["Zr", 0.6728, 0.16, 0.6014], ["O", 0.5602, 0.0278, 0.5615], ["N", 0.4704, 0.394, 0.4399], ["O", 0.6839, 0.7225, 0.9413], ["O", 0.0466, 0.2254, 0.6065], ["N", 0.6959, 0.5835, 0.7168], ["N", 0.8273, 0.6261, 0.2658], ["O", 0.6568, 0.42, 0.2337], ["O", 0.9576, 0.0226, 0.3159], ["O", 0.453, 0.6645, 0.8115], ["Zr", 0.4327, 0.2075, 0.4451], ["Si", 0.0398, 0.9983, 0.2001], ["Si", 0.9895, 0.6712, 0.5455], ["Zr", 0.3258, 0.4616, 0.3554], ["N", 0.3279, 0.488, 0.6663], ["O", 0.4697, 0.2419, 0.618], ["O", 0.862, 0.8267, 0.9079], ["O", 0.6991, 0.8518, 0.7371], ["N", 0.3267, 0.5158, 0.9774], ["O", 0.0638, 0.856, 0.7606], ["Si", 0.7301, 0.2336, 0.8899], ["Si", 0.9661, 0.5769, 0.3034], ["O", 0.75, 0.3784, 0.8807], ["O", 0.9849, 0.2824, 0.8293], ["Si", 0.5697, 0.5269, 0.1743], ["O", 0.6712, 0.9667, 0.9434], ["Zr", 0.4918, 0.4157, 0.6334], ["Zr", 0.7768, 0.0406, 0.067], ["O", 0.309, 0.8249, 0.3416], ["O", 0.7061, 0.7956, 0.4254], ["O", 0.1275, 0.1056, 0.8002], ["O", 0.2351, 0.6569, 0.1362]]}, "run_times": ["r²SCAN and HSE06 on the channel's crystal in our DFT code (8 atoms): 8 s on 16 vCPUs (Intel Xeon).", "melt, quench and vibrations of the glass with PET-MAD, 6 runs (107 atoms): 1,816 to 1,917 s each on 4 vCPUs (AMD EPYC).", "r²SCAN relaxation of the glass in our DFT code, 6 runs (107 atoms): 194 to 818 s each on 16 vCPUs (Intel Xeon).", "levels of the glass in our DFT code, once with HSE06 and twice with dielectric-dependent PBE0, 6 runs (107 atoms): 293 to 1,226 s each on 16 vCPUs (Intel Xeon).", "melt and quench of the insulator on the channel with PET-MAD, 10 runs (278 atoms): 1,260 to 1,897 s each on 16 vCPUs (AMD EPYC).", "r²SCAN relaxation of the stack in our DFT code, 10 runs (374 atoms): 201 to 649 s each on 16 vCPUs (Intel Xeon)."]}